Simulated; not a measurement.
{"formula": "HfVN", "space_group": "P4/nmm", "property": "optical response and colour of a metal", "method": {"name": "r²SCAN", "program": "dft", "known_error": "In our tests on 21 metals, its reflectance near 633 nm missed the measured one by 4 percentage points in the median, but by 19 to 28 in copper, TiN and AuAl₂, and in an earlier test by 38 in VN."}, "notes": ["The spectrum is that of independent particles, without local fields or spin–orbit coupling. The free electrons' damping isn't calculated, but taken as 0.1 eV. The transitions between bands are smeared by 0.1 eV, and their lifetimes, which would smooth peaks and dips, are left out.", "A reflectance is a flat surface's at normal incidence, and the colour is that of its mirror reflection in daylight. They and ε are means over polarisations. The film is free-standing and has that mean ε, and the sunlight is AM1.5G. The sphere is far smaller than the wavelength, and a value for a range is a mean over photon energy. The dip is the lowest clear local minimum from 390 to 750 nm, and its place is only rough.", "The lowest plasmon is taken as the first energy at which ε₁ rises through zero with an ε₂ under 2, or under 5 if that zero is sharp. The strongest peak of energy loss can lie far higher. Over 8 eV ε₁ often grazes zero, so the plasmon can be many eV wide, and another zero could have counted. Its energy hasn't been tested against measurement."], "structure": {"origin_choice": 2, "cell": {"a": 3.189, "c": 7.308}, "sites": [["Hf", "2c", 0.25, 0.25, 0.163], ["V", "2c", 0.25, 0.25, 0.5716], ["N", "2c", 0.25, 0.25, 0.8553]], "relaxed_in": "r²SCAN", "starting_structure": "a guess, made by putting other elements into another crystal's structure, and relaxing or resizing it with learned potentials"}, "values": {"unscreened_plasma_energy_of_free_electrons_eV": 4.75, "least_unscreened_plasma_energy_over_polarisations_eV": 4.64, "polarisation_of_plasmon_and_onset": "none, as they are those of the mean ε", "lowest_plasmon_eV": 18.65, "interband_onset_eV": null, "reflectance_percent": {"450 nm": 44, "550 nm": 40, "633 nm": 41, "650 nm": 41}, "permittivity_at_633_nm": {"ε1": 4.3, "ε2": 12}, "dip_in_reflectance": {"wavelength_nm": 540, "reflectance_percent": 40}, "interband_ε2": {"0.5 eV": 45, "0.75 eV": 27, "1 eV": 23, "1.25 eV": 18, "1.5 eV": 13, "2 eV": 13, "3 eV": 14, "5 eV": 8.0}, "colour_CIELAB": {"L*": 70, "a*": 2, "b*": -2, "C*": 3}, "sunlight_absorbed_by_an_opaque_piece_percent": 47, "daylight_through_a_10_nm_film_percent": 34, "width_of_hyperbolic_range_eV": 0.0, "absorption_of_a_small_sphere_in_water_um2_per_um3": {"400 to 700 nm": 14, "700 to 1350 nm": 8.8}, "mean_interband_ε2_from_800_to_2500_nm": 23}, "ground_state": {"method": "r²SCAN", "program": "dft", "energy_above_hull_meV_per_atom": 0, "magnetic_order": "none"}, "notes_on_the_results": {"notes": ["The free electrons' plasma energy is 4.75 eV (4.6 across c and 5.0 along c). The mean ε₁ first rises through zero at 1.69 eV, but with an ε₂ of 11 that is too damped to count as a plasmon. The lowest zero that is sharp, or has little loss, is the plasmon at 18.65 eV.", "Up to 8 eV, the mean ε₂ of the transitions between bands has a local peak of 15 at 3.7 eV. It is already over 1 at 0.3 eV, the lowest energy that is looked at, so no onset is given. A clear window, in which it stays under 1 just above the plasmon, is looked for only where the plasmon lies under 5 eV.", "The absorption of a small sphere of it in water has no strong, clear peak between 0.5 and 5 eV, but rises to 57 μm² per μm³ by 5 eV. The sphere's plasmon needs ε₁ near −3.5 and a small ε₂.", "From 4.35 eV to 5.30 eV, ε₁ is negative for one polarisation and positive for another, and that is the widest of several such stretches. But to count as hyperbolic it has to be larger in size than ε₂ in both, and no such range is 0.05 eV wide. Within that stretch it comes nearest at 4.48 eV, where ε is 1.5 + 8.2i across c and −1.8 + 10i along c."]}, "run_times": {"this_property": ["r²SCAN single point with independent-particle optics (6 atoms, 768 k-points, 45 empty bands): 26 min on 4 vCPUs (AMD EPYC)."]}}